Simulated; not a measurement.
{"formula": "ZnMn2Se4", "space_group": "Fd-3m", "property": "phonon-limited electrical resistivity", "method": {"name": "Harmonic phonons and their coupling to each spin's electrons by linear response in PBEsol, without spin–orbit coupling, and then the Boltzmann equation with the spins held in the ground state's order, whose result our own script scales to the converged plasma energies", "program": "dft", "known_error": "It leaves out magnons and disorder of the spins, and in our tests it gave 0.24 to 0.79 times the measured resistivities of seven magnets that are ordered at 300 K, and Fe's current a polarisation of 21%, against 77% measured in a film (arXiv:2412.20531)."}, "notes": ["The mesh of phonons stands for a supercell 15 Å wide.", "The current is shared between the spins by Ziman's formula, as if only phonons scattered, and no collision flipped a spin.", "Magnons and disorder of the spins are left out. They add to the resistivity and mix the two spins' currents, the more so the nearer the ordering temperature is, which isn't calculated here.", "A magnet's phonons are interpolated plainly, with no correction from the mesh for the Fermi surface, which can put λ a fifth or more off.", "These numbers are for spins that are held in order, which can itself make directions differ. If the real crystal orders only below 300 K, or not at all, then at 300 K its current isn't polarised, and any disordered moments may scatter more than the phonons do.", "It's in PBEsol since we don't run r²SCAN's linear response on magnets.", "The remaining notes are on the crystal's structure and ground state.", "Without a U, r²SCAN can turn an insulating sulfide or selenide with moments into a metal, as r²SCAN did GaV₄S₈ in our tests, though most such metals had no gap in HSE06 either.", "r²SCAN can give a metal moments that are too large, or that the real one lacks, and can choose the wrong order."], "caution": "Some of these results are doubtful; see the notes after them.", "values": {"resistivity_300K_microohm_cm": 94, "current_weighted_mean_free_path_300K_nm": 2.6, "currents_spin_polarisation_towards_the_majority_percent": 19, "carriers_by_spin": {"majority": {"plasma_energy_eV": 2.5, "states_at_fermi_level_per_eV_per_atom": 0.33, "electron_phonon_coupling_lambda": 0.86, "transport_electron_phonon_coupling": 0.87}, "minority": {"plasma_energy_eV": 1.4, "states_at_fermi_level_per_eV_per_atom": 0.21, "electron_phonon_coupling_lambda": 0.37, "transport_electron_phonon_coupling": 0.39}}}, "structure": {"origin_choice": 2, "cell": {"a": 10.656}, "sites": [["Zn", "8a", 0.125, 0.125, 0.125], ["Mn", "16d", 0.5, 0.5, 0.5], ["Se", "32e", 0.2578, 0.2578, 0.2578]], "relaxed_in": "r²SCAN", "starting_structure": "a calculated one from the Materials Project"}, "ground_state": {"method": "r²SCAN", "program": "dft", "energy_above_hull_meV_per_atom": 33, "magnetic_order": "ferromagnetic"}, "notes_on_the_results": {"notes": ["The values aren't for the structure given, but for the one to which it relaxes again in PBEsol, where its volume is 6.1% smaller. The moments within its atoms' spheres are 16% below the ground state's, and its net moment is 7.42 μB per formula unit, against the ground state's 8.00.", "The mean free path is so short that a real crystal's resistivity would begin to saturate.", "Any mean free path isn't scaled to the converged plasma energies, and its convergence wasn't checked. With an eighth of the points on the mesh for the Fermi surface, the resistivity differs by under 1%. For any spin that carries much of the current, the full mesh's density of states is within 3% of the converged one. The phonons' own mesh wasn't refined.", "The remaining notes are on the crystal's structure and ground state.", "The Mn ions lie on a symmetry axis and, by a rough count from the net moment, may have their d level partly filled, and no run started from a Jahn–Teller distortion that alternates from ion to ion. So r²SCAN could have missed a gap that needs such a distortion, or an order of the orbitals or charges."]}, "run_times": {"this_property": ["PBEsol single point, 2 runs (14 atoms, spin-polarised): 13 s (3×3×3 k-mesh) and 35 s (7×7×7 k-mesh) on 4 vCPUs (Intel Xeon).", "PBEsol relaxation (14 atoms, 5×5×5 k-mesh, spin-polarised, 7 steps): 14 s on 16 vCPUs (Intel Xeon).", "PBEsol DFPT electron–phonon coupling with its ground state and Boltzmann resistivity (14 atoms, 4×4×4 k-mesh, 2×2×2 q-mesh, 12×12×12 fine k- and q-mesh, spin-polarised): 78 min on 60 vCPUs (Intel Xeon).", "Together these used 78 vCPU-hours."]}}